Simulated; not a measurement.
{"formula": "La2SbTe", "space_group": "P4/mmm", "property": "Mössbauer parameters", "of": {"nucleus": "121Sb"}, "method": {"name": "r²SCAN+rVV10", "program": "dft", "known_error": "In our tests its isomer shifts missed 16 measured ones by 0.5 mm/s on average, and its quadrupole couplings missed 83 measured ones of various elements, three of them Sb's, by 10% in the median."}, "notes": ["The parameters are for atoms at rest. Velocities are for the γ ray of 37.13 keV. The coupling is eQVzz, for the ground level's tabulated quadrupole moment Q of −543 mb (Stone, IAEA, INDC(NDS)-0833, 2021).", "The isomer shift is against InSb, from the density at the nucleus by a straight line that is fitted to the measured shifts of 16 sites. In our tests that line put InSb itself at +0.47 mm/s, and not at zero. How well it ranks similar crystals hasn't been tested.", "Spin–orbit coupling is left out, which can move the gradients at and beside Sb and Te. In our tests it moved some heavy elements' by next to nothing, and Bi's in Bi₂Se₃ by over half."], "caution": "Some of these results are doubtful; see the notes after them.", "structure": {"cell": {"a": 4.592, "c": 6.488}, "sites": [["La", "1a", 0, 0, 0], ["La", "1d", 0.5, 0.5, 0.5], ["Sb", "1b", 0, 0, 0.5], ["Te", "1c", 0.5, 0.5, 0]], "relaxed_in": "r²SCAN+rVV10", "starting_structure": "a calculated one from the Alexandria database"}, "values": {"sites": {"Sb": {"isomer_shift_mm_per_s": 1.14, "quadrupole_coupling_mm_per_s": -0.5, "Vzz_1e21_V_per_m2": 1.14, "asymmetry": 0, "Vzz_axis": "along c (towards a neighbouring La)"}}}, "ground_state": {"method": "r²SCAN+rVV10", "program": "dft", "energy_above_hull_meV_per_atom": 0, "magnetic_order": "none"}, "notes_on_the_results": {"notes": ["At Sb, a coarser mesh of k-points changes the quadrupole coupling by 0.03 mm/s.", "By Löwdin's projections, Sb's valence shell holds 1.54 s and 3.91 p electrons, of which the p orbital along the axis of Vzz holds 1.30 electrons, and the two across it 1.30 each on average. These counts move charge from anions to cations, so they compare only between sites with like neighbours, and to about 0.03 electron. In our tests an imbalance of under 0.2 electron followed the gradient poorly. In a few test crystals an s electron was worth about −19 mm/s of shift, and a p electron +1."]}, "run_times": {"this_property": ["r²SCAN+rVV10 single point with electric field gradients, 2 runs (4 atoms): 11 s (2,916 k-points) and 19 s (6,936 k-points) on 16 vCPUs (AMD EPYC).", "r²SCAN+rVV10 single point (4 atoms, 1,536 k-points): 23 s on 4 vCPUs (AMD EPYC).", "Together these used 9.5 vCPU-minutes."]}}